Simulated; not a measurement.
{"formula": "Cs2InPu3O12", "space_group": "C2/m", "property": "relaxed structure and formation energy", "method": {"name": "r²SCAN+U (U = 1 eV on Pu)", "program": "dft", "known_error": "On 18 oxides and halides of Np and Pu in our tests, each left out of the fit of its elements' energies, it missed measured formation enthalpies by 0.04 eV per atom on average, but, partly against estimated enthalpies, it put some halides 0.05 to 0.27 too low."}, "notes": ["A learned potential took the relaxation's first steps, and DFT finished it. No distortion of lower symmetry was looked for, except any that an order of spins or orbitals brings, so the crystal may be unstable against one.", "The values with spin–orbit coupling rest on a further run, with no atom moved and the spins started along c. All the others leave it out.", "The hull is built from a list of measured and predicted phases of these elements, in the same method. Most of those were relaxed by a learned potential and then loosely by DFT, which in a few left the potential's cell as it was.", "The energies of the metals with a U, and of O₂, F₂ and Cl₂, each have a shift that is fitted to measured formation enthalpies.", "The density takes Pu's mass number as 244.", "A label such as Pu1 counts that element's sites, in the structure's order.", "The formation energy is relative to bcc Cs, tetragonal In, Pu's fitted energy and O₂'s fitted energy.", "Our list of phases has no other structure of this formula, so none was compared.", "The moments on plutonium are the spins alone, without the orbital moment, which opposes the spin and is usually as large or larger. The real moments on plutonium, and their order, may be quite different, or they may vanish.", "Plutonium has no stable isotope, so this crystal is radioactive.", "Its gap is called direct or indirect in the zone of the magnetic cell, which is twice as large as the crystal's primitive cell and folds its bands.", "The formation energy isn't corrected for spin–orbit coupling.", "In our tests on NpO₂ and PuO₂, the gap in r²SCAN+U was 0.9 to 1.4 eV too narrow (against the measured gaps in McCleskey et al., J. Appl. Phys. 113, 013515, 2013).", "With spin–orbit coupling a gap in r²SCAN+U is usually too narrow, so it needn't be nearer the real one than the gap without.", "r²SCAN+U can choose the wrong magnetic order, or give one to a crystal that really has none.", "With a U, an order of the f orbitals can distort a crystal far more than it really does."], "caution": "Some of these results are doubtful; see the notes after them.", "values": {"formation_energy_eV_per_atom": -2.372, "energy_above_hull_meV_per_atom": 68, "band_gap_eV": 1.24, "gap_is_direct": true, "least_direct_gap_eV": 1.24, "density_g_per_cm3": 6.58, "volume_Å3_per_atom": 18.28, "magnetic_order": "antiferromagnetic", "kind_of_order_is_decided_in_this_method": true, "net_moment_μB_per_formula_unit": 0.0, "band_gap_with_spin_orbit_eV": 0.88, "dimensions_of_bonding": 3, "is_polar": false, "nearest_neighbours_Å": {"Pu–O": 1.88, "In–O": 2.13, "Cs–O": 3.34}, "neighbours": {"Cs": "18 O at 3.34 to 4.11 Å", "In": "6 O (4 at 2.13 and 2 at 2.19 Å) [InO₆ octahedron, angles 86 to 94°]", "Pu1": "6 O (2 at 1.88 and 4 at 2.28 Å, the nearest two 180° apart) [PuO₆ octahedron, uneven bonds]", "Pu2": "6 O (2 at 1.94, 2 at 1.95 and 2 at 2.10 Å) [PuO₆ octahedron]", "O1 and O3": "1 Pu at 1.88 to 1.94 Å, 1 In at 2.13 to 2.19 Å and 1 Cs at 3.34 to 3.44 Å", "O2": "2 Pu at 2.10 Å (143° apart) and 2 Cs at 3.36 and 3.65 Å", "O4": "2 Pu at 1.95 and 2.28 Å (139° apart) and 3 Cs (1 at 3.43, 1 at 3.81 and 1 at 3.88 Å)"}, "shortest_distances_of_other_pairs_Å": {"In–Pu": 3.76, "Pu–Pu": 3.96}, "lowest_mixture_of_other_formulas": [{"formula": "CsPuO4", "space_group": "P2_1/c", "share_of_atoms": 0.667, "formation_energy_eV_per_atom": -2.352, "structure_is_by_analogy": true}, {"formula": "PuO2", "space_group": "Fm-3m", "share_of_atoms": 0.167, "formation_energy_eV_per_atom": -3.613, "structure_is_from": "the Materials Project"}, {"formula": "In2O3", "space_group": "Ia-3", "share_of_atoms": 0.139, "formation_energy_eV_per_atom": -1.94, "structure_is_from": "the Materials Project"}, {"formula": "O2", "share_of_atoms": 0.028}], "energy_above_that_mixture_meV_per_atom": 68}, "structure": {"cell": {"a": 12.943, "b": 7.98, "c": 7.528, "beta": 122.17}, "sites": [["Cs", "4i", 0.3834, 0, 0.6429], ["In", "2a", 0, 0, 0], ["Pu", "2c", 0, 0, 0.5], ["Pu", "4e", 0.25, 0.25, 0], ["O", "4i", 0.0699, 0, 0.3359], ["O", "4i", 0.3107, 0, 0.0491], ["O", "8j", 0.1285, 0.194, 0.0662], ["O", "8j", 0.1324, 0.2059, 0.7039]], "relaxed_in": "r²SCAN+U (U = 1 eV on Pu)", "before_relaxation": {"source": "a calculated one from the Alexandria database", "space_group": "R-3m", "cell": {"a": 7.939, "c": 18.472}, "sites": [["Cs", "6c", 0, 0, 0.3763], ["In", "3a", 0, 0, 0], ["Pu", "9d", 0.5, 0, 0.5], ["O", "18h", 0.1264, 0.8736, 0.1861], ["O", "18h", 0.1323, 0.8677, 0.9352]]}}, "notes_on_the_results": {"notes": ["The crystal's relaxation began in space group R-3m with 18 atoms in the primitive cell, and didn't keep that symmetry.", "Through its 6 O, In shares corners with 6 Pu. Through its 6 O, each Pu shares corners with 2 In and 4 Pu (Pu–O–Pu 139 to 143°). That count leaves out Cs.", "Occupations of the f shells' natural orbitals, out of 1 for each spin, with U = 1 eV on Pu: Pu1, majority 0.99, 0.98, 0.97, 0.59, 0.25, 0.23, 0.09 and minority 0.36, 0.17, 0.16, 0.07, 0.06, 0.03, 0.00; Pu2, majority 0.99, 0.56, 0.55, 0.39, 0.25, 0.24, 0.22 and minority 0.40, 0.38, 0.27, 0.21, 0.20, 0.19, 0.00. These 5f orbitals are found without spin–orbit coupling, which would mix them, so the real states are combinations of them.", "The electrons with a U may settle in several states, and this is the lowest that a search found in this cell. The orbitals with a U have less symmetry than the starting structure, and the atoms were free to follow.", "Its band edges weren't searched for again with spin–orbit coupling, so its gap with that may be too wide."]}, "run_times": {"relaxation_and_ground_state": ["The learned potential PET-OMat, first guess at the structure, which DFT may not use (18 atoms): 14 s on 4 vCPUs (AMD EPYC).", "r²SCAN+U single point, 16 runs (18 atoms): from 60 s (3×3×3 k-mesh, light settings) to 7.1 min (3×3×3 k-mesh, spin-polarised) on 4 vCPUs (Intel Xeon), summing to 33 min.", "r²SCAN+U single point, 14 runs (spin-polarised): from 23 s (18 atoms, 3×3×3 k-mesh, light settings) to 2.9 min (36 atoms, 64 k-points) on 16 vCPUs, summing to 13 min.", "r²SCAN+U search for the lowest filling of the orbitals, 3 runs (spin-polarised, light settings): from 2.0 min (36 atoms, 4 k-points) to 10 min (18 atoms, 2×2×2 k-mesh) on 4 vCPUs (Intel Xeon), summing to 17 min.", "r²SCAN+U relaxation, 6 runs (18 atoms): from 83 s (3×3×3 k-mesh, 12 steps) to 5.4 min (3×3×3 k-mesh, spin-polarised, 7 steps) on 16 vCPUs, summing to 21 min.", "r²SCAN+U single point with band energies, 3 runs (36 atoms, spin-polarised): from 65 s (15 k-points, bands at 8 k-points) to 5.5 min (64 k-points, bands at 29 k-points) on 16 vCPUs, summing to 11 min.", "r²SCAN+U+SOC single point with band energies (36 atoms, 15 k-points, bands at 8 k-points): 28 min on 16 vCPUs (Intel Xeon).", "Together these used 23 vCPU-hours."]}}